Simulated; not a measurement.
{"material": "amorphous SiO₂/largely crystalline HfO₂ with an oxide layer of 75% Dy and 25% La", "family": "dipole layers between amorphous silica and largely crystalline hafnia", "design": {"dopant": "La", "codopant": "Dy", "share": 75}, "added_cations_1e14_per_cm2": {"Dy": 5.44, "La": 1.81}, "method": "Learned potentials made this structure. NEP89 quenched the two films, and PET-MAD relaxed them, and then, with every mass set to 25 u, melted the middle of the stack at 5000 K, held it at 3200 K for 4.5 ps, cooled it to 1400 K in 9 ps and then to 100 K, and relaxed it. r²SCAN in our DFT code at 500 eV (PAW, Γ point, dipole correction) then relaxed it for up to 12 steps, towards 0.12 eV/Å. Atoms tagged 0 stayed where the potentials put them, and those tagged 2 moved as one body. The undoped stacks' and crystalline oxides' values were calculated beforehand in our DFT code, with the same PAW files. A threshold shift is the vacuum step of a blank, which is the same stack with a layer of HfO₂, less this stack's. The learned potential is poor for open 4f shells, so it melted Y in place of Dy, and only the DFT relaxation tells the two apart. There Dy is trivalent, with its 4f electrons held in the core, so their levels are left out of the gap.", "check_against_measurements": "This method missed its check: for six elements, differences between mean shifts were 0.32 V off, where 0.25 was allowed and predicting no change gives 0.44. That supports a large change's direction, and not its size. The other quantities are unchecked. Measured with Dy alone, in other stacks: about −0.25 V from a 1 nm cap, of which an unknown share reached the interface (Van Elshocht et al., Journal of Vacuum Science and Technology B 27, 209, 2009).", "limits": "There is no silicon channel, gate metal or fixed charge, and the layer was put at the interface by hand. The potentials have no explicit long-range electrostatics. PET-MAD's energies favour large dipoles more than r²SCAN's do, so it probably exaggerates differences between layers. The slab's free faces can set its gap. The melt's height is fixed by an assumed volume for each oxide, which the added thickness mostly repeats.", "note": "This is one small glass. Its step scatters from glass to glass by 0.6 to 1.2 V, depending on the layer, so only the mean of many is a prediction. A state's shares are as our DFT code divides it among the atoms, and another division would give other shares.", "caution": "Some of these results are doubtful; see the notes after them.", "zero_of_the_shifts": "The blank only adds HfO₂ to HfO₂, which should shift nothing, yet its vacuum step lies 0.26 ± 0.05 V from that of the stack with no layer, for an unknown cause. So the zero of these shifts is unsure by about that much, and those from the blank were mostly more negative than the measured ones.", "threshold_shift_of_all_cells_V": {"mean": -0.403, "standard_error": 0.076, "cells": 128, "mean_from_the_stack_with_no_layer": -0.138}, "r2SCAN": {"vacuum_step_hafnia_less_silica_eV": -0.278, "slab_gap_eV": 3.659, "highest_filled_state_shares": {"O": 0.96, "Si": 0.0, "Hf": 0.04, "Dy": 0.0, "La": 0.0}, "lowest_empty_state_shares": {"O": 0.59, "Si": 0.07, "Hf": 0.01, "Dy": 0.3, "La": 0.04}, "threshold_shift_V": -0.697, "largest_force_left_eV_per_angstrom": 0.097, "dopants": {"Dy": {"effective_coordination_number": 4.67, "oxygen_bond_angstrom": 2.228, "share_of_its_oxygens_on_Si": 0.58, "share_of_its_oxygens_on_Hf": 0.38}, "La": {"effective_coordination_number": 5.0, "oxygen_bond_angstrom": 2.417, "share_of_its_oxygens_on_Si": 0.45, "share_of_its_oxygens_on_Hf": 0.45}}, "Si_O_Si_bridges": 41, "oxygens_on_one_Si": 14, "O_O_bonds": 0}, "structure_from_the_learned_potentials": {"cell_angstrom": [10.5, 10.5, 29.0], "elements": "O O O O O O Si O Si Si Si O O O O O Si Si Si O O O O O O Si Si Si O O O Si O O O O Si O O O O Si O O O O Si Si O O Si Si O O Si O O O O O Si Si Si Si O O O Si O O O Si O O Hf O O Hf O Hf O O O Hf O Hf O O O O Hf O Hf Hf Hf Hf O O O O O O Hf O O O Hf O Hf O O O O Hf O O Hf Hf O O O Hf O O Hf O Hf O O O Hf Hf O O O Hf Hf O O O O Hf O O Dy O O La O O Dy O Dy O O Dy Dy O La O O Dy O O", "tags": "10111001101101000101001001100010000101111001000010001111001111100101010121112212222122111221211121121122211112112222121221122112211122122111222111111111111111111111", "positions_angstrom": [[7.62, 2.502, 9.715], [5.072, 6.774, 6.353], [4.951, 6.768, 9.911], [7.555, 4.183, 11.473], [3.579, 8.639, 16.322], [7.881, 7.636, 6.015], [1.552, 8.604, 6.358], [6.637, 8.469, 10.81], [4.286, 5.293, 9.621], [4.148, 9.952, 6.19], [7.982, 9.437, 10.869], [10.18, 8.214, 16.55], [2.979, 3.093, 6.26], [2.954, 2.127, 12.332], [3.766, 5.393, 8.082], [9.77, 1.144, 8.447], [4.413, 2.364, 6.491], [3.325, 7.094, 15.896], [8.202, 1.289, 8.851], [3.178, 5.063, 10.723], [1.189, 4.68, 7.842], [5.832, 3.13, 6.183], [4.658, 0.262, 12.73], [2.469, 7.542, 7.222], [9.342, 5.638, 5.294], [9.386, 7.074, 15.729], [4.186, 1.363, 11.626], [9.357, 4.074, 5.741], [6.7, 7.83, 8.207], [0.802, 9.751, 7.221], [0.878, 6.94, 9.622], [0.252, 5.694, 8.702], [4.373, 0.968, 5.643], [9.897, 6.681, 7.702], [2.63, 5.498, 5.759], [7.556, 6.163, 9.844], [3.447, 0.871, 8.644], [7.863, 10.014, 12.362], [0.792, 9.728, 9.802], [5.525, 4.211, 9.68], [9.905, 10.002, 18.433], [7.42, 2.819, 6.463], [1.883, 1.278, 8.461], [4.273, 4.647, 13.906], [0.444, 3.66, 5.653], [4.423, 2.023, 8.08], [1.805, 4.212, 6.385], [0.62, 0.262, 8.461], [2.831, 6.076, 17.035], [3.784, 10.035, 7.783], [9.432, 7.019, 6.162], [6.34, 7.835, 6.629], [6.518, 9.7, 15.003], [9.795, 4.875, 9.776], [6.437, 7.286, 9.682], [10.468, 10.421, 14.293], [8.34, 2.939, 5.055], [7.462, 1.465, 7.396], [9.021, 6.163, 12.016], [3.812, 0.67, 10.206], [10.303, 6.719, 12.856], [8.542, 5.297, 10.75], [5.328, 5.854, 14.131], [3.541, 6.37, 6.808], [8.438, 3.956, 7.139], [7.787, 10.466, 9.65], [2.795, 9.296, 5.485], [6.492, 3.283, 10.578], [5.598, 9.187, 6.065], [9.204, 8.464, 10.462], [0.24, 7.899, 5.618], [0.314, 8.262, 10.401], [8.02, 3.097, 21.927], [6.75, 2.413, 15.015], [0.934, 10.14, 19.884], [5.278, 6.768, 18.115], [8.019, 10.098, 21.927], [4.181, 1.343, 22.424], [1.962, 0.039, 18.084], [1.516, 6.592, 23.519], [8.063, 1.345, 23.884], [0.048, 6.594, 22.125], [0.047, 3.094, 22.127], [9.028, 1.431, 18.588], [2.81, 4.843, 23.895], [1.516, 3.092, 23.52], [9.958, 1.287, 20.361], [9.706, 5.512, 15.969], [7.081, 0.755, 18.629], [8.063, 4.845, 23.882], [6.77, 3.092, 23.514], [4.671, 1.214, 20.289], [9.433, 4.843, 22.412], [1.192, 3.195, 19.989], [3.728, 4.956, 18.455], [5.968, 10.149, 19.973], [0.37, 1.343, 23.94], [7.921, 3.103, 18.817], [9.71, 8.216, 20.332], [5.623, 1.342, 23.945], [0.023, 3.017, 18.323], [4.803, 1.611, 16.927], [1.516, 10.092, 23.52], [0.369, 4.844, 23.941], [2.769, 6.596, 21.938], [2.032, 5.094, 19.72], [6.555, 5.718, 16.866], [7.627, 5.92, 18.719], [6.692, 2.414, 17.129], [0.046, 10.092, 22.128], [9.504, 2.409, 13.706], [4.785, 5.189, 20.17], [5.294, 10.093, 22.132], [6.77, 6.592, 23.513], [2.81, 1.346, 23.896], [5.623, 8.342, 23.945], [0.846, 6.665, 20.132], [9.433, 1.343, 22.412], [7.133, 8.566, 18.975], [2.768, 3.097, 21.937], [8.02, 6.596, 21.927], [6.117, 6.722, 19.989], [5.062, 8.336, 20.467], [2.811, 8.345, 23.894], [4.182, 8.342, 22.422], [9.998, 4.739, 20.304], [9.233, 4.642, 18.308], [5.623, 4.842, 23.945], [8.062, 8.344, 23.881], [5.082, 6.953, 12.981], [3.546, 1.172, 18.586], [9.042, 8.169, 18.411], [0.369, 8.341, 23.942], [5.294, 3.092, 22.132], [7.868, 7.396, 16.441], [6.77, 10.091, 23.514], [9.434, 8.342, 22.411], [10.248, 6.494, 18.46], [2.906, 3.125, 18.533], [4.728, 9.966, 18.456], [5.294, 6.592, 22.13], [4.181, 4.842, 22.423], [2.768, 10.099, 21.938], [1.98, 1.352, 20.132], [8.385, 0.608, 14.535], [8.566, 1.423, 16.593], [2.528, 7.124, 14.519], [4.372, 2.186, 14.632], [5.54, 2.326, 11.475], [2.29, 1.341, 15.06], [2.79, 5.869, 12.683], [0.68, 7.86, 11.977], [8.51, 4.045, 14.591], [6.813, 5.452, 14.59], [5.324, 4.168, 17.314], [5.706, 8.892, 16.919], [0.971, 1.569, 13.423], [9.571, 7.402, 14.139], [1.421, 9.762, 15.994], [1.784, 8.341, 19.839], [4.97, 6.652, 15.58], [5.896, 9.058, 13.07], [7.843, 4.165, 16.689], [0.725, 5.445, 13.121]]}, "structure_after_r2SCAN": {"cell_angstrom": [10.5, 10.5, 29.0], "elements": "O O O O O O Si O Si Si Si O O O O O Si Si Si O O O O O O Si Si Si O O O Si O O O O Si O O O O Si O O O O Si Si O O Si Si O O Si O O O O O Si Si Si Si O O O Si O O O Si O O Hf O O Hf O Hf O O O Hf O Hf O O O O Hf O Hf Hf Hf Hf O O O O O O Hf O O O Hf O Hf O O O O Hf O O Hf Hf O O O Hf O O Hf O Hf O O O Hf Hf O O O Hf Hf O O O O Hf O O Dy O O La O O Dy O Dy O O Dy Dy O La O O Dy O O", "tags": "10111001101101000101001001100010000101111001000010001111001111100101010121112212222122111221211121121122211112112222121221122112211122122111222111111111111111111111", "positions_angstrom": [[7.748, 2.573, 9.664], [5.072, 6.774, 6.353], [5.001, 6.749, 9.903], [7.638, 4.206, 11.465], [4.152, 8.539, 16.23], [7.881, 7.636, 6.015], [1.552, 8.604, 6.358], [6.714, 8.471, 10.794], [4.352, 5.273, 9.603], [4.148, 9.952, 6.19], [8.076, 9.411, 10.816], [10.657, 8.206, 16.421], [2.979, 3.093, 6.26], [3.279, 2.197, 12.335], [3.766, 5.393, 8.082], [9.77, 1.144, 8.447], [4.413, 2.364, 6.491], [3.897, 6.978, 15.868], [8.202, 1.289, 8.851], [3.288, 4.992, 10.728], [1.189, 4.68, 7.842], [5.832, 3.13, 6.183], [4.895, 0.18, 12.641], [2.469, 7.542, 7.222], [9.342, 5.638, 5.294], [9.815, 7.106, 15.601], [4.396, 1.324, 11.59], [9.357, 4.074, 5.741], [6.7, 7.83, 8.207], [0.802, 9.751, 7.221], [0.924, 6.934, 9.568], [0.252, 5.694, 8.702], [4.373, 0.968, 5.643], [9.897, 6.681, 7.702], [2.63, 5.498, 5.759], [7.632, 6.19, 9.865], [3.447, 0.871, 8.644], [8.086, 9.938, 12.324], [0.856, 9.748, 9.77], [5.614, 4.209, 9.631], [10.719, 9.976, 18.292], [7.42, 2.819, 6.463], [1.883, 1.278, 8.461], [4.806, 4.466, 13.918], [0.444, 3.66, 5.653], [4.423, 2.023, 8.08], [1.805, 4.212, 6.385], [0.62, 0.262, 8.461], [3.467, 5.986, 17.055], [3.784, 10.035, 7.783], [9.432, 7.019, 6.162], [6.34, 7.835, 6.629], [6.895, 9.741, 14.928], [9.828, 4.847, 9.752], [6.484, 7.28, 9.692], [10.972, 10.337, 14.276], [8.34, 2.939, 5.055], [7.462, 1.465, 7.396], [9.232, 6.135, 11.992], [3.858, 0.667, 10.196], [10.551, 6.746, 12.75], [8.625, 5.316, 10.758], [5.838, 5.717, 14.07], [3.541, 6.37, 6.808], [8.438, 3.956, 7.139], [7.769, 10.492, 9.664], [2.795, 9.296, 5.485], [6.608, 3.313, 10.536], [5.598, 9.187, 6.065], [9.266, 8.453, 10.303], [0.24, 7.899, 5.618], [0.384, 8.274, 10.326], [8.928, 3.08, 21.828], [7.379, 2.348, 14.948], [1.727, 10.082, 19.804], [5.969, 6.698, 18.039], [8.928, 10.081, 21.828], [5.09, 1.326, 22.325], [2.752, -0.008, 18.037], [2.424, 6.575, 23.42], [8.972, 1.328, 23.785], [0.956, 6.577, 22.026], [0.955, 3.077, 22.028], [9.816, 1.408, 18.466], [3.719, 4.826, 23.796], [2.424, 3.075, 23.42], [10.772, 1.281, 20.232], [10.223, 5.57, 15.823], [7.87, 0.732, 18.569], [8.971, 4.827, 23.783], [7.679, 3.074, 23.415], [5.506, 1.206, 20.196], [10.342, 4.826, 22.312], [1.95, 3.127, 19.886], [4.468, 4.896, 18.432], [6.758, 10.111, 19.876], [1.278, 1.325, 23.841], [8.696, 3.066, 18.72], [10.571, 8.259, 20.223], [6.532, 1.324, 23.846], [0.78, 2.995, 18.182], [5.514, 1.548, 16.871], [2.425, 10.074, 23.421], [1.278, 4.827, 23.842], [3.678, 6.579, 21.839], [2.815, 5.036, 19.703], [7.213, 5.627, 16.767], [8.364, 5.89, 18.587], [7.41, 2.343, 17.074], [0.954, 10.075, 22.029], [9.985, 2.312, 13.585], [5.595, 5.126, 20.105], [6.202, 10.075, 22.033], [7.678, 6.574, 23.414], [3.719, 1.329, 23.797], [6.531, 8.324, 23.846], [1.644, 6.634, 19.999], [10.342, 1.326, 22.313], [7.89, 8.514, 18.908], [3.677, 3.08, 21.837], [8.929, 6.579, 21.828], [6.883, 6.686, 19.888], [5.838, 8.302, 20.358], [3.719, 8.328, 23.794], [5.091, 8.325, 22.323], [10.777, 4.706, 20.182], [9.966, 4.613, 18.212], [6.532, 4.825, 23.846], [8.971, 8.327, 23.782], [5.534, 6.789, 12.916], [4.312, 1.135, 18.56], [9.791, 8.159, 18.358], [1.277, 8.324, 23.842], [6.203, 3.075, 22.033], [8.317, 7.406, 16.291], [7.679, 10.074, 23.415], [10.342, 8.325, 22.312], [10.995, 6.489, 18.356], [3.634, 3.07, 18.462], [5.49, 9.929, 18.387], [6.203, 6.574, 22.031], [5.09, 4.825, 22.324], [3.677, 10.081, 21.838], [2.775, 1.303, 20.098], [8.871, 0.54, 14.447], [9.25, 1.345, 16.477], [3.052, 6.912, 14.516], [4.975, 2.023, 14.648], [5.75, 2.256, 11.391], [2.829, 1.267, 15.058], [3.153, 5.535, 12.805], [0.778, 7.948, 11.876], [9.087, 4.003, 14.484], [7.335, 5.318, 14.504], [6.03, 4.081, 17.287], [6.304, 8.77, 16.84], [1.45, 1.49, 13.439], [9.856, 7.468, 14.023], [1.958, 9.747, 16.023], [2.609, 8.292, 19.734], [5.523, 6.524, 15.519], [6.148, 8.986, 13.099], [8.527, 4.086, 16.59], [0.998, 5.497, 13.037]]}, "notes_on_the_results": {"known_limit": "Where our DFT code holds a lanthanide's 4f shell in the core, it uses pslibrary's PAW files with an added f projector. That projector was set by agreement with VASP, so a repeat in VASP isn't wholly independent. "}, "run_times": ["melt and quench of 2 cells with the learned potential PET-MAD, 64 runs (164 atoms): 2,496 to 7,906 s each on 4 vCPUs (AMD EPYC, Intel Xeon).", "r²SCAN relaxation in our DFT code, 128 runs (164 atoms): 144 to 1,318 s each on 16 vCPUs (AMD EPYC, Intel Xeon).", "HSE06 single point in our DFT code, 4 runs (164 atoms): 440 to 667 s each on 16 vCPUs (AMD EPYC)."]}